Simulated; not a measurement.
{"material": "amorphous B₅₉Li₂₅Y₁₆ oxide", "family": "silicate glasses and oxynitrides", "design": {"base": "B", "second": "Y", "second_percent": 16, "third": "Li", "third_percent": 25, "fourth": null, "fourth_percent": 0, "nitrogen": 0}, "nominal_atomic_percent": {"B": 26.22, "Li": 11.11, "O": 55.56, "Y": 7.11}, "method": "One cell of this glass, which learned potentials quenched from the melt and DFT then relaxed. One cell's values scatter about the glass's. Springs kept the hot anions from pairing. So fast a quench leaves more disorder than a real glass has, and the composition may really crystallise or unmix. VASP then calculated the cells in r²SCAN+rVV10 at one k-point, without spin. A cell counts as relaxed if no force is over 0.15 eV/Å. A learned potential proposes how the ions follow a strain or a field, and directions in which it slides are pinned. That can leave one cell's modulus a fifth too high. The moduli are Voigt's averages, an upper bound. Neighbours are counted within 1.32 times the cation's usual distance to its three nearest anions, and their means are over the cations. The mean bond length averages each kind of bond's median. The formation energy is from the elements' crystals and molecules, whose runs had their own cutoff and k-meshes, with no correction. The electrons' responses are plain r²SCAN's. The spectrum is of independent electrons on a finer mesh, with the empty bands raised by HSE06's shift. Tauc's line is fitted where α is 30,000 to 200,000 per cm, and no gap is given where it ends well below the cells' lowest transitions. The index is at 633 nm, from ε∞ in a finite field, with that spectrum's dispersion.", "check_against_measurements": {"summary": "Against measurements on dense films and bulk glasses of oxides and oxynitrides, this method's mean error, and its root-mean-square error in a change, were: density 1% low and 5% (45 cases); Young's modulus 18% low and 21% (29 cases); index 1% high and 3% (34 cases); dielectric constant κ 3% low and 37% (76 cases); Tauc gap 13% low and 23% (31 cases, and 1 with no value). Over amorphous materials of all sorts, they were 1% high and 2% for 50 bond lengths, and 1% high and 13% for 53 coordination numbers. No formation energy or thermal conductivity was compared.", "properties": {"density": {"bar": "met", "least_change_taken_as_resolved": "12%"}, "Young's modulus": {"bar": "missed, with an error in a change of 21% (23% among films), against a bar of 11% and 64% for predicting no change", "least_change_taken_as_resolved": "26%"}, "refractive index": {"bar": "missed, with an error in a change of 4.1% among films, against a bar of 3.5% and 19% for predicting no change", "least_change_taken_as_resolved": "7%"}, "dielectric constant κ": {"bar": "missed, with an error in a change of 37% (45% among films), against a bar of 15% and 90% for predicting no change", "least_change_taken_as_resolved": "57%"}, "Tauc gap": {"bar": "missed, with an error in a change of 23%, against a bar of 9% and 39% for predicting no change", "least_change_taken_as_resolved": "26%"}, "mean bond length": {"bar": "missed, with an error in a change of 2.7% among films, against a bar of 2% and 22% for predicting no change", "least_change_taken_as_resolved": "4%"}, "mean coordination number": {"bar": "missed, with an error in a change of 13% (15% among films), against a bar of 10% and 69% for predicting no change", "least_change_taken_as_resolved": "17%"}}}, "atoms_in_the_cell": {"B": 26, "Li": 11, "O": 55, "Y": 7}, "density_g_per_cm3": 2.855, "youngs_modulus_gpa": 66.76, "mean_coordination": 3.955, "mean_bond_length_angstrom": 1.801, "formation_energy_ev_per_atom": -2.785, "bulk_modulus_gpa": 52.564, "shear_modulus_gpa": 25.909, "failures": [], "structure_from_the_learned_potential": {"cubic_cell_side_angstrom": 10.319, "positions_angstrom": {"B": [[2.333, 4.638, 0.908], [9.829, 2.251, 9.688], [7.987, 3.76, 1.884], [6.04, 1.423, 9.848], [1.402, 3.494, 5.047], [4.539, 8.195, 0.41], [4.066, 10.252, 6.32], [4.856, 7.939, 2.824], [6.293, 6.291, 3.958], [9.751, 10.171, 9.684], [1.838, 2.316, 0.068], [3.189, 6.37, 9.629], [7.813, 5.24, 10.161], [7.258, 8.13, 7.277], [6.26, 9.294, 9.294], [9.192, 8.687, 1.216], [8.237, 0.77, 5.16], [9.351, 3.358, 4.008], [9.245, 9.414, 3.626], [2.243, 0.762, 4.92], [5.191, 4.151, 7.438], [3.629, 3.537, 3.494], [1.591, 7.352, 7.973], [8.442, 7.314, 3.061], [6.391, 5.974, 6.249], [0.472, 7.513, 3.988]], "Li": [[9.967, 5.632, 1.727], [5.928, 6.487, 8.972], [7.816, 1.722, 8.109], [2.432, 5.878, 2.963], [6.676, 6.979, 1.218], [10.087, 2.247, 6.751], [9.861, 4.641, 8.345], [4.271, 8.205, 7.629], [3.38, 8.079, 4.751], [5.931, 9.501, 4.649], [9.249, 7.369, 8.704]], "O": [[6.722, 3.532, 2.226], [1.167, 3.587, 6.357], [8.446, 8.64, 7.401], [8.518, 5.739, 9.148], [8.571, 7.536, 1.555], [9.078, 0.48, 4.01], [9.336, 8.946, 10.195], [2.325, 8.484, 7.714], [4.62, 9.204, 3.175], [9.722, 9.54, 2.153], [0.334, 10.17, 8.701], [8.504, 4.526, 0.871], [3.87, 4.649, 2.825], [6.903, 0.914, 4.899], [6.287, 5.362, 5.013], [3.543, 9.176, 0.548], [2.698, 3.284, 0.763], [6.923, 7.217, 6.275], [5.205, 3.284, 6.387], [1.396, 0.803, 5.977], [8.822, 0.822, 6.37], [3.342, 5.425, 0.275], [3.955, 0.452, 7.589], [8.452, 3.452, 4.948], [6.602, 2.594, 9.546], [5.9, 8.749, 0.158], [4.529, 9.046, 5.992], [4.198, 7.305, 9.515], [4.399, 2.412, 3.258], [2.723, 3.482, 4.614], [6.246, 8.39, 8.21], [6.477, 5.465, 0.069], [4.762, 7.366, 1.605], [9.753, 6.735, 3.441], [0.043, 8.809, 4.406], [5.19, 7.081, 3.893], [4.353, 3.956, 8.467], [2.196, 2.077, 9.031], [1.944, 0.735, 3.588], [0.436, 2.784, 0.255], [7.339, 6.353, 3.116], [9.459, 2.734, 8.528], [8.106, 8.564, 3.687], [0.43, 3.215, 4.073], [9.287, 1.018, 10.253], [9.04, 3.164, 2.632], [4.997, 1.371, 0.42], [2.101, 6.339, 8.812], [1.91, 1.013, 0.835], [1.75, 7.184, 4.117], [0.357, 7.232, 7.486], [6.546, 0.287, 9.126], [5.916, 5.378, 7.378], [3.621, 0.804, 5.282], [1.348, 5.18, 1.557]], "Y": [[6.292, 2.946, 4.456], [3.085, 2.556, 7.112], [5.067, 3.76, 0.557], [0.057, 9.36, 6.626], [2.54, 10.198, 9.206], [0.238, 1.407, 2.286], [3.753, 0.57, 2.107]]}}, "structure_relaxed_by_dft": {"cubic_cell_side_angstrom": 10.265, "positions_angstrom": {"B": [[2.31, 4.621, 0.921], [9.758, 2.3, 9.632], [7.942, 3.727, 1.872], [6.021, 1.414, 9.765], [1.41, 3.558, 5.049], [4.504, 8.143, 0.397], [4.083, 10.178, 6.273], [4.825, 7.919, 2.795], [6.184, 6.243, 3.944], [9.639, 10.146, 9.64], [1.821, 2.311, 0.079], [3.173, 6.313, 9.539], [7.782, 5.211, 10.092], [7.241, 8.074, 7.201], [6.255, 9.226, 9.237], [9.105, 8.634, 1.211], [8.215, 0.773, 5.16], [9.309, 3.388, 4.02], [9.216, 9.352, 3.616], [2.251, 0.787, 4.889], [5.213, 4.086, 7.443], [3.621, 3.553, 3.482], [1.567, 7.278, 7.875], [8.376, 7.248, 3.08], [6.378, 5.896, 6.221], [0.456, 7.407, 4.03]], "Li": [[9.881, 5.608, 1.703], [5.91, 6.449, 8.908], [7.776, 1.746, 8.026], [2.41, 5.855, 2.969], [6.625, 6.951, 1.212], [10.057, 2.281, 6.714], [9.832, 4.719, 8.127], [4.25, 8.179, 7.611], [3.375, 7.866, 4.85], [5.988, 9.419, 4.577], [9.194, 7.368, 8.66]], "O": [[6.674, 3.5, 2.21], [1.171, 3.653, 6.361], [8.414, 8.625, 7.307], [8.489, 5.734, 9.094], [8.525, 7.462, 1.567], [9.071, 0.471, 4.022], [9.166, 8.927, 10.137], [2.283, 8.434, 7.624], [4.702, 9.209, 3.1], [9.666, 9.484, 2.139], [0.31, 10.102, 8.684], [8.466, 4.474, 0.85], [3.874, 4.666, 2.813], [6.884, 0.895, 4.875], [6.162, 5.302, 4.988], [3.503, 9.122, 0.531], [2.674, 3.253, 0.823], [6.924, 7.133, 6.217], [5.226, 3.196, 6.408], [1.413, 0.855, 5.963], [8.79, 0.86, 6.37], [3.31, 5.384, 0.254], [3.952, 0.421, 7.548], [8.408, 3.472, 4.964], [6.584, 2.59, 9.471], [5.877, 8.688, 0.157], [4.546, 8.97, 5.944], [4.17, 7.263, 9.43], [4.368, 2.413, 3.235], [2.737, 3.514, 4.624], [6.243, 8.307, 8.162], [6.445, 5.441, 0.07], [4.7, 7.31, 1.59], [9.67, 6.644, 3.483], [0.066, 8.734, 4.385], [5.096, 7.055, 3.885], [4.336, 3.94, 8.45], [2.19, 2.083, 8.988], [1.925, 0.773, 3.563], [0.427, 2.799, 0.263], [7.246, 6.315, 3.119], [9.413, 2.78, 8.463], [8.058, 8.517, 3.693], [0.443, 3.279, 4.069], [9.199, 1.061, 10.195], [8.985, 3.149, 2.647], [4.961, 1.36, 0.379], [2.094, 6.266, 8.706], [1.871, 0.99, 0.822], [1.726, 7.051, 4.204], [0.326, 7.147, 7.397], [6.537, 0.273, 9.054], [5.965, 5.294, 7.369], [3.631, 0.788, 5.236], [1.332, 5.191, 1.561]], "Y": [[6.249, 2.911, 4.441], [3.078, 2.548, 7.078], [5.04, 3.743, 0.549], [0.086, 9.333, 6.591], [2.514, 10.147, 9.15], [0.218, 1.414, 2.274], [3.726, 0.584, 2.081]]}}, "run_times": ["melt and quench on the learned potential PET-MAD-S 1.6 (with VASP's single points, to correct its pressure), 6 runs (99 atoms): 3,677 to 9,849 s each on 4 vCPUs (AMD EPYC, Intel Xeon).", "r²SCAN+rVV10 relaxation in VASP, 6 runs (99 atoms): 285 to 474 s each on 16 vCPUs (AMD EPYC, Intel Xeon).", "r²SCAN response to a field in VASP, 4 runs (99 atoms): 667 to 1,042 s each on 16 vCPUs (AMD EPYC, Intel Xeon).", "r²SCAN+rVV10 force constants in VASP, 4 runs (99 atoms): 358 to 979 s each on 16 vCPUs (AMD EPYC, Intel Xeon).", "r²SCAN+rVV10 elastic constants in VASP, 6 runs (99 atoms): 725 to 1,214 s each on 16 vCPUs (AMD EPYC, Intel Xeon).", "HSE06 levels in VASP, 4 runs (99 atoms): 133 to 229 s each on 16 vCPUs (AMD EPYC, Intel Xeon).", "r²SCAN optical spectrum in VASP, 4 runs (99 atoms): 317 to 560 s each on 16 vCPUs (AMD EPYC, Intel Xeon)."]}